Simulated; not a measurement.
{"formula": "ScTaNb4", "space_group": "P-1", "property": "relaxed structure and formation energy", "method": {"name": "r²SCAN", "program": "dft", "known_error": "On alloys and other crystals with few anions or none in our tests, it missed measured formation enthalpies by 0.05 eV per atom and volumes by 1.5% on average. Its competing phases and elements may have used any of our builds. Put on one zero, their energies agreed within 0.13 meV per atom in nine of ten, but about one magnetic run in fifty ended in another state."}, "notes": ["A learned potential took the relaxation's first steps, and DFT finished it. No distortion of lower symmetry was looked for, except any that an order of spins or orbitals brings, so the crystal may be unstable against one.", "The values with spin–orbit coupling rest on a further run, with no atom moved. All the others leave it out.", "The hull is built from a list of measured and predicted phases of these elements, in the same method. Most of those were relaxed by a learned potential and then loosely by DFT, which in a few left the potential's cell as it was.", "In our tests the cohesive energies of 22 transition metals missed by 0.4 eV per atom on average, and a compound carries its elements' errors in proportion.", "The states at the Fermi level are averaged over about 0.1 eV.", "A label such as Nb1 counts that element's sites, in the structure's order.", "Our list of phases has no other structure of this formula, so none was compared."], "values": {"formation_energy_eV_per_atom": 0.099, "energy_above_hull_meV_per_atom": 102, "cohesive_energy_eV_per_atom": 6.19, "band_gap_eV": 0.0, "states_at_fermi_level_per_eV_per_atom": 1.19, "unenhanced_sommerfeld_coefficient_mJ_per_K2_per_mol_of_atoms": 2.8, "density_g_per_cm3": 8.79, "volume_Å3_per_atom": 18.8, "magnetic_order": "none", "formation_energy_with_spin_orbit_eV_per_atom": 0.098, "band_gap_with_spin_orbit_eV": 0.0, "states_at_fermi_level_with_spin_orbit_per_eV_per_atom": 1.19, "dimensions_of_bonding": 3, "is_polar": false, "nearest_neighbours_Å": {"Nb–Nb": 2.54, "Ta–Nb": 2.81, "Sc–Nb": 2.89}, "neighbours": {"Sc": "10 Nb at 2.89 to 3.24 Å, 2 Sc at 3.32 Å and 2 Ta at 3.41 Å", "Ta": "10 Nb at 2.81 to 3.27 Å, 2 Ta at 3.32 Å and 2 Sc at 3.41 Å", "Nb1": "9 Nb at 2.71 to 3.59 Å, 2 Ta at 2.81 and 2.91 Å and 3 Sc (1 at 3.04, 1 at 3.06 and 1 at 3.24 Å)", "Nb2": "9 Nb at 2.54 to 3.59 Å, 2 Sc at 2.89 and 3.01 Å and 3 Ta (1 at 2.92, 1 at 2.95 and 1 at 3.27 Å)"}, "lowest_mixture_of_other_formulas": [{"formula": "Ta3Nb13", "space_group": "Amm2", "share_of_atoms": 0.784, "formation_energy_eV_per_atom": -0.003, "structure_is_from": "Alexandria"}, {"formula": "Sc", "share_of_atoms": 0.167}, {"formula": "Ta2Nb3", "space_group": "C2/m", "share_of_atoms": 0.049, "formation_energy_eV_per_atom": -0.005, "structure_is_by_analogy": true}], "energy_above_that_mixture_meV_per_atom": 102}, "structure": {"cell": {"a": 3.32, "b": 5.569, "c": 6.823, "alpha": 111.61, "beta": 88.81, "gamma": 105.11}, "sites": [["Sc", "1a", 0, 0, 0], ["Ta", "1b", 0, 0, 0.5], ["Nb", "2i", 0.3343, 0.6488, 0.17], ["Nb", "2i", 0.3332, 0.6527, 0.6456]], "relaxed_in": "r²SCAN", "before_relaxation": {"source": "a calculated one from the Alexandria database", "space_group": "P-1", "cell": {"a": 3.334, "b": 5.515, "c": 6.821, "alpha": 108.14, "beta": 90.07, "gamma": 106.83}, "sites": [["Sc", "1a", 0, 0, 0], ["Ta", "1b", 0, 0, 0.5], ["Nb", "2i", 0.3243, 0.6441, 0.1724], ["Nb", "2i", 0.3287, 0.6541, 0.6517]]}}, "notes_on_the_results": {"notes": ["The formation energy is relative to hcp Sc (ferromagnetic in r²SCAN, unlike the real metal; the moments lower that metal by about 40 meV per Sc atom), bcc Ta and bcc Nb.", "No lower state came from starting with parallel or opposed spins."]}, "run_times": {"relaxation_and_ground_state": ["The learned potential PET-MAD, first guess at the structure, which DFT may not use (6 atoms): 15 s on 4 vCPUs (Intel Xeon).", "r²SCAN single point, 4 runs (6 atoms): from 12 s (324 k-points, light settings) to 17 s (84 k-points, spin-polarised) on 4 vCPUs (AMD EPYC), summing to 58 s.", "r²SCAN single point, 18 runs: from 7 s (6 atoms, 330 k-points, spin-polarised, light settings) to 21 s (12 atoms, 180 k-points, spin-polarised, light settings) on 16 vCPUs (AMD EPYC), summing to 3.5 min.", "r²SCAN relaxation, 2 runs (6 atoms): 26 s (864 k-points, 6 steps) and 32 s (378 k-points, 15 steps) on 16 vCPUs (AMD EPYC).", "r²SCAN single point with band energies (6 atoms, 420 k-points, bands at 1,090 k-points): 16 s on 16 vCPUs (AMD EPYC).", "r²SCAN single point with density of states (6 atoms, 180 k-points, 1,440-point k-mesh for the density of states): 10 s on 16 vCPUs (AMD EPYC).", "r²SCAN+SOC single point with density of states (6 atoms, 180 k-points, 1,440-point k-mesh for the density of states): 36 s on 16 vCPUs (AMD EPYC).", "Together these used 93 vCPU-minutes."]}}